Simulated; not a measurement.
{"formula": "Na2GeO3", "space_group": "Cmc2_1", "property": "Seebeck coefficient against doping and temperature", "of": {"carriers": "holes"}, "method": {"name": "Boltzmann equation at a constant relaxation time, on r²SCAN's bands with spin–orbit coupling", "program": "The DFT code and BoltzTraP2 26.3.1", "known_error": "In our only tests with gaps over 1 eV in r²SCAN, on three oxides and TiCoSb, whose gaps reach 2.2 eV, it fell short of all 14 measured coefficients, typically by a third."}, "notes": ["BoltzTraP2 interpolated the bands from 119 k-points that symmetry leaves distinct, and misses further points near the edges by about 2 meV.", "Each mass is that of one parabolic band with as many holes and the same conductivity or Seebeck coefficient.", "The values without an axis are for grains of all orientations side by side.", "While one sign of carrier conducts, the coefficient depends on how the relaxation time changes with energy, and not on its length. The second set of values has scattering in proportion to the density of states, which in doped crystals missed measurements by more, nearly always falling short, and sometimes had the wrong sign.", "Doping only moves the Fermi level in the static crystal's bands, which is crude at 10²¹ per cm³. Phonon drag and polarons are left out, and whether the crystal can be so doped or so heated isn't calculated.", "The remaining notes are on the crystal's structure and ground state.", "The gap in r²SCAN is typically 20 to 30% too narrow, by our tests."], "caution": "Some of these results are doubtful; see the notes after them.", "values": {"net_doping_per_cm3": [1e+18, 1e+19, 1e+20, 1e+21], "seebeck_coefficient_microvolt_per_K": {"300 K": [761, 563, 366, 181], "600 K": [826, 628, 430, 232], "900 K": [855, 657, 458, 259]}, "seebeck_coefficient_with_scattering_by_density_of_states_microvolt_per_K": {"300 K": [682, 483, 288, 112], "600 K": [776, 578, 380, 187], "900 K": [822, 624, 426, 229]}, "seebeck_coefficient_by_axis_microvolt_per_K": {"a": {"300 K": [764, 565, 368, 181], "600 K": [818, 620, 421, 222], "900 K": [843, 645, 446, 246]}, "b": {"300 K": [765, 567, 371, 187], "600 K": [838, 639, 441, 244], "900 K": [869, 670, 472, 273]}, "c": {"300 K": [756, 557, 360, 177], "600 K": [829, 631, 433, 236], "900 K": [860, 662, 463, 264]}}, "conductivity_over_relaxation_time_1e18_per_ohm_m_s": {"300 K": [0.0066, 0.066, 0.66, 6.1], "600 K": [0.0044, 0.044, 0.44, 4.1], "900 K": [0.0031, 0.031, 0.3, 2.9]}, "conductivity_over_relaxation_time_by_axis_1e18_per_ohm_m_s": {"a": {"300 K": [0.0086, 0.086, 0.85, 8.1], "600 K": [0.0055, 0.055, 0.55, 5.1], "900 K": [0.0037, 0.037, 0.37, 3.5]}, "b": {"300 K": [0.0042, 0.042, 0.42, 3.9], "600 K": [0.003, 0.03, 0.29, 2.8], "900 K": [0.0022, 0.022, 0.22, 2.1]}, "c": {"300 K": [0.0071, 0.071, 0.7, 6.4], "600 K": [0.0046, 0.046, 0.46, 4.3], "900 K": [0.0033, 0.033, 0.33, 3.1]}}, "fermi_level_below_the_valence_band_top_eV": {"300 K": [-0.16, -0.1, -0.04, 0.03], "600 K": [-0.39, -0.27, -0.15, -0.03], "900 K": [-0.64, -0.46, -0.28, -0.1]}, "conductivity_mass_in_electron_masses": {"300 K": [4.3, 4.3, 4.3, 4.6], "600 K": [6.4, 6.4, 6.5, 6.9], "900 K": [9.2, 9.2, 9.2, 9.7]}, "seebeck_mass_in_electron_masses": {"300 K": [7.9, 8.0, 8.0, 8.1], "600 K": [6.6, 6.6, 6.6, 6.3], "900 K": [5.5, 5.5, 5.5, 5.3]}, "highest_power_factor_over_relaxation_time_1e10_W_per_m_K2_s": {"300 K": 20, "600 K": 22, "900 K": 19}, "doping_at_that_power_factor_per_cm3": {"300 K": 1e+21, "600 K": 1e+21, "900 K": 1e+21}, "seebeck_coefficient_at_that_power_factor_microvolt_per_K": {"300 K": 181, "600 K": 232, "900 K": 259}, "gap_of_these_bands_eV": 3.77}, "structure": {"cell": {"a": 10.85, "b": 6.219, "c": 4.888}, "sites": [["Na", "8b", 0.1676, 0.161, 0], ["Ge", "4a", 0, 0.3358, 0.4626], ["O", "4a", 0, 0.3946, 0.0975], ["O", "8b", 0.1367, 0.2039, 0.5235]], "relaxed_in": "r²SCAN", "starting_structure": "a measured one from the Crystallography Open Database"}, "ground_state": {"method": "r²SCAN", "program": "dft", "energy_above_hull_meV_per_atom": 0, "magnetic_order": "none"}, "notes_on_the_results": {"notes": ["The bands have a gap of 3.77 eV, against a gap of 3.78 eV without spin–orbit coupling.", "Within 0.3 eV of their top, the valence bands have maxima at the zone-boundary point k = (0, 0, 0.5) (one valley, shared by 2 bands) and at the zone-boundary point k = (1, 0, 0) (one valley, 0.05 eV lower). Here k is in the reciprocal axes of the conventional cell. Valleys with a barrier of under 15 meV between them count as one.", "The highest power factor is sought among the dopings of 10¹⁷ to 10²¹ per cm³ that give the coefficient the carriers' own sign, and leave the Fermi level within 0.5 eV of the gap. At 300, 600 and 900 K it is still rising at one of those limits."]}, "run_times": {"this_property": ["r²SCAN+SOC single point with band energies, 3 runs (12 atoms, 75 k-points): from 11 s (bands at 27 k-points) to 20 s (bands at 80 k-points) on 16 vCPUs (Intel Xeon), summing to 47 s.", "BoltzTraP2, band interpolation and Boltzmann transport (12 atoms, 20 bands, 119 irreducible k-points): 9 s on 4 vCPUs (Intel Xeon).", "BoltzTraP2, band interpolation and search for valleys (12 atoms, 20 bands, 119 irreducible k-points): 3 s on 4 vCPUs (Intel Xeon).", "Together these used 13 vCPU-minutes."]}}